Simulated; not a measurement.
{"formula": "KGeH3", "space_group": "P2_1/m", "property": "point defect", "of": {"defect": "interstitial K"}, "method": {"name": "HSE06 supercell at one k-point, with the atoms held where r²SCAN left them after a search in PBEsol, and corrected for its size", "program": "VASP 6.6.1, with our DFT code for the band gap and the permittivities, and pydefect 0.10.1 for the correction"}, "notes": ["Charges from +1 to −1 were calculated, in a supercell of 60 atoms whose images lie 10.7 Å apart. There, at one mean-value k-point, away from Γ, VASP relaxed seven defect structures with PBEsol, and then, with r²SCAN, the best at each charge that the defect held. A relaxation stops, often at its first step in the second functional, once it is predicted to gain under 4 meV more in the first or 8 meV in the second, and that gain is counted. One that runs out of steps may have up to 50 meV left. The size correction (after Kumagai and Oba) uses a static permittivity of 5.8 to 7.5 by axis.", "Only its likeliest places were calculated, so a lower one may have been missed. Only the nearest neighbours are listed, so longer bonds may be left out.", "The remaining notes are on the crystal's structure and ground state.", "The gap in r²SCAN is typically 20 to 30% too narrow, by our tests."], "caution": "Some of these results are doubtful; see the notes after them.", "structure": {"cell": {"a": 4.789, "b": 5.369, "c": 6.956, "beta": 110.13}, "sites": [["K", "2e", 0.1412, 0.25, 0.2529], ["Ge", "2e", 0.3817, 0.25, 0.8195], ["H", "2e", 0.7221, 0.25, 0.8363], ["H", "4f", 0.3018, 0.0346, 0.649]], "relaxed_in": "r²SCAN", "starting_structure": "a calculated one, made by putting other elements into a structure from the Materials Project or the Crystallography Open Database and relaxing it with the learned potential PET-OMat"}, "values": {"host_band_gap_eV": 3.11, "stable_charges": [1, 0], "transition_levels": [{"charges": "+1/0", "above_valence_band_eV": 2.93, "below_conduction_band_eV": 0.18, "kind": "shallow donor"}]}, "ground_state": {"method": "r²SCAN", "program": "our DFT code", "energy_above_hull_meV_per_atom": 0, "magnetic_order": "none"}, "notes_on_the_results": {"notes": ["VASP then ran HSE06 on three of the defect's structures and on the perfect cell, with the atoms held. Those are the states that were stable in r²SCAN or might become so, and the hybrid hasn't tested any other charge. The valence-band top is the perfect cell's highest level, moved by r²SCAN's step from its k-point to the true top, and the gap of 3.1 eV is HSE06's by our DFT code.", "As the Fermi level rises through the gap, the defect's charge goes from +1 to 0. (+1/0) is shallow: no deeper state of its electron was found, and a hydrogen-like model with a calculated band mass of 0.61 free-electron masses binds it by roughly 0.18 eV. No negative state was found to be stable in the gap.", "Counting from the valence-band top, the study from r²SCAN's energies, in the same gap, has (+1/0) shallow, about 0.18 eV from the conduction-band bottom by a hydrogen-like model.", "At a charge of +1, it has 9 H at 2.48 to 2.84 Å, and 4 H atoms have moved 0.9 to 1.1 Å off their sites.", "In HSE06 some of the charge is in a band at a charge of 0 and −1, so those are left out.", "These further numbers aren't settled. A state at a charge of 0 isn't counted, since some of the charge is in a band. If it is counted, then by HSE06's own states, at +1, 0 and −1, (+1/0) lies 0.24 eV below the conduction-band bottom. The energy of so spread an electron depends on the cell. At its one k-point, the perfect crystal's lowest empty level lies 0.20 eV above the conduction-band bottom, and the electron gains up to 0.13 eV by exchange with itself.", "A shallow level's depth isn't the hybrid's own, since the model takes its mass and permittivity from the study in r²SCAN. HSE06 often makes so wide a gap too narrow, by a few tenths of an eV or, in the widest, by over 2 eV, so levels may lie further from one edge or both than is given, and one just inside the true gap may be missed.", "Another form of this crystal is 3 meV per atom lower, so this one may be unstable to a distortion that this supercell can't hold."], "on_the_method": {"known_error": "This sort of defect wasn't checked systematically, but donors' levels deeper than 0.1 eV were 0.3 eV from measured ones on average, and anion vacancies' 0.5 eV."}}, "run_times": {"this_property": ["Our DFT code, r²SCAN single point, 2 runs (10 atoms): 7 s (60 k-points) and 13 s (216 k-points) on 4 vCPUs (Intel Xeon).", "Our DFT code, HSE06 single point (10 atoms, 60 k-points): 35 s on 16 vCPUs (Intel Xeon).", "Our DFT code, r²SCAN single point with band energies (10 atoms, 126 k-points, bands at 4 k-points): 11 s on 4 vCPUs (Intel Xeon).", "Our DFT code, r²SCAN DFPT Γ-point phonons, permittivity and Born charges with their ground state (10 atoms, 90 k-points, further k-points of its own for the field's response): 31 s on 16 vCPUs (Intel Xeon).", "pydefect, finite-size charge corrections, 9 runs: 2 to 3 s each on 4 vCPUs (Intel Xeon), summing to 20 s.", "Its runs, timed or not, include those on the perfect crystal, and the semilocal search for the defect's structures."]}}